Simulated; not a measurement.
{"formula": "Rb2N2Te", "space_group": "C2/c", "property": "Bader charges", "method": {"name": "r²SCAN+rVV10, with Bader's analysis of the density", "program": "our DFT code", "known_error": "In our tests on over 100 crystals, our DFT code's and VASP's mean charges of an element differed by 0.01 e in the median, and by about 0.3 e at most, in perchlorates, where our DFT code's match a calculation with all the electrons."}, "notes": ["A Bader charge is not an oxidation state: in a salt it's usually smaller, and in an alloy it also counts how the atoms share the space.", "Our own script averages the atoms' charges, and gives any maximum of the density on a bond between two like atoms of a non-metal or metalloid to those atoms.", "The values leave out spin–orbit coupling.", "The remaining notes are on the crystal's structure and ground state.", "The gap in r²SCAN+rVV10 is typically 20 to 30% too narrow, by our tests.", "With spin–orbit coupling a gap in r²SCAN+rVV10 is usually too narrow, so it needn't be nearer the real one than the gap without."], "structure": {"cell": {"a": 10.422, "b": 6.019, "c": 10.423, "beta": 109.5}, "sites": [["Rb", "8f", 0.1254, 0.2494, 0.1245], ["N", "8f", 0.2313, 0.1753, 0.5188], ["Te", "4e", 0, 0.7496, 0.25]], "relaxed_in": "r²SCAN+rVV10", "starting_structure": "a calculated one from the Alexandria database"}, "values": {"mean_charges_e": {"Rb": 0.79, "N": -0.09, "Te": -1.39}, "mean_basin_volumes_Å3": {"Rb": 29.7, "N": 17.5, "Te": 59.8}}, "ground_state": {"method": "r²SCAN+rVV10", "program": "our DFT code", "energy_above_hull_meV_per_atom": 0, "magnetic_order": "none"}, "run_times": {"this_property": ["Our DFT code, r²SCAN+rVV10 single point with Bader charges (10 atoms, 108 k-points): 38 s on 4 vCPUs (Intel Xeon)."]}}